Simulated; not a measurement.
{"formula": "Sc5Au3", "space_group": "P6_3/mcm", "property": "orbital make-up of the electronic states", "method": {"name": "r²SCAN, with Löwdin's projections of the states", "program": "our DFT code", "known_error": "In our tests on 61 crystals, our DFT code and VASP agreed within 0.05 eV on a centre and 1 point on a share nine times in ten, but another choice of orbitals often changes a share by 10 to 60% of itself, and typically moves a centre by 0.1 eV, or by 0.3 for an early metal's d and 0.7 for a metal's p."}, "notes": ["Our DFT code projects the states on free atoms' orbitals, made orthogonal by Löwdin's method, and our own script averages over energy, so counts and shares are approximate.", "A shell's centre is the mean energy of the middle 80% of its filled states, over all its element's atoms, and its marks are the means around their 10% and 90% points. Its count includes its share of the bonds, so a formally empty shell has one too.", "Energies are from the Fermi level, and states are counted down to −12 eV, or −17 for Sc 3d. A shell may have gaps between its marks, so its centre is a mean and needn't be a level. Weight in a distant band can pull a mark far out, and the centre too.", "Densities of states are of both spins, and are converged to about 5%, except beside narrow peaks and in dips. Those at the Fermi level are averaged over about 0.1 eV, so beside a steep edge they take in its tail.", "The rest of the states lies in shells that aren't named, such as most elements' outer s, or in no orbital, as between the atoms. Most metals' empty p shells aren't projected on, so their neighbours' counts and shares take in part of that weight.", "The d shell of Sc is wide enough to take in part of the neighbours' states, so its weight in the filled states and at the Fermi level can be too high.", "These states are calculated without spin–orbit coupling, which would split Au 5d."], "values": {"filled_shells": {"Sc 3d": {"electrons_per_atom": 1.9, "centre_eV": -1.64, "lower_mark_eV": -5.5, "upper_mark_eV": -0.1}, "Au 5d": {"electrons_per_atom": 9.5, "centre_eV": -5.31, "lower_mark_eV": -5.8, "upper_mark_eV": -4.5}}, "states_at_the_fermi_level_per_eV_per_atom": 1.31, "mean_states_per_eV_per_atom_in_ranges_from_the_fermi_level": {"−1.5 to 0 eV": 0.71, "−0.3 to 0 eV": 1.19, "0 to 0.3 eV": 0.81, "0 to 1.5 eV": 1.15}, "shares_at_the_fermi_level_percent": {"Sc 3d": 73, "Au 5d": 2, "the rest": 25}, "states_at_the_fermi_level_per_eV_per_atom_of_its_element": {"Sc 3d": 1.52, "Au 5d": 0.061}}, "structure": {"cell": {"a": 8.269, "c": 5.588}, "sites": [["Sc", "4d", "1/3", "2/3", 0], ["Sc", "6g", 0.2428, 0, 0.25], ["Au", "6g", 0.6023, 0, 0.25]], "relaxed_in": "r²SCAN", "starting_structure": "a calculated one from the Alexandria database"}, "ground_state": {"method": "r²SCAN", "program": "our DFT code", "energy_above_hull_meV_per_atom": 62, "magnetic_order": "none"}, "notes_on_the_results": {"notes": ["Within 1.5 eV of the Fermi level the density of states, per eV and atom and averaged over about 0.1 eV, is highest (1.80) at +0.95 eV. It stays above half of that from +0.73 to +1.33 eV. Within 1.5 eV of the Fermi level it is lowest (0.29) at −1.35 eV."]}, "run_times": {"this_property": ["Our DFT code, r²SCAN single point with density of states (16 atoms, 175 k-points, 972-point k-mesh for the density of states): 43 s on 16 vCPUs (Intel Xeon)."]}}